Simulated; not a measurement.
{"material": "amorphous SiO₂/largely crystalline HfO₂ with an oxide layer of 50% In and 50% Mo", "family": "dipole layers between amorphous silica and largely crystalline hafnia", "design": {"dopant": "Mo", "codopant": "In", "share": 50}, "added_cations_1e14_per_cm2": {"In": 3.63, "Mo": 3.63}, "method": "Learned potentials made this structure. NEP89 quenched the two films, and PET-MAD relaxed them, and then, with every mass set to 25 u, melted the middle of the stack at 5000 K, held it at 3200 K for 4.5 ps, cooled it to 1400 K in 9 ps and then to 100 K, and relaxed it. r²SCAN at 500 eV (PAW, Γ point, dipole correction) then relaxed it for up to 12 steps, towards 0.12 eV/Å. Atoms tagged 0 stayed where the potentials put them, and those tagged 2 moved as one body. The undoped stacks' and crystalline oxides' values were calculated beforehand in the DFT code, with the same PAW files. A threshold shift is the vacuum step of a blank, which is the same stack with a layer of HfO₂, less this stack's.", "check_against_measurements": "This method missed its check: for six elements, differences between mean shifts were 0.32 V off, where 0.25 was allowed and predicting no change gives 0.44. That supports a large change's direction, and not its size. The other quantities are unchecked. No measured shift was compared for In. No measured shift was compared for Mo.", "limits": "There is no silicon channel, gate metal or fixed charge, and the layer was put at the interface by hand. The potentials have no explicit long-range electrostatics. PET-MAD's energies favour large dipoles more than r²SCAN's do, so it probably exaggerates differences between layers. The slab's free faces can set its gap. The melt's height is fixed by an assumed volume for each oxide, which the added thickness mostly repeats.", "note": "This is one small glass. Its step scatters from glass to glass by 0.6 to 1.2 V, depending on the layer, so only the mean of many is a prediction. A state's shares are as the DFT code divides it among the atoms, and another division would give other shares.", "zero_of_the_shifts": "The blank only adds HfO₂ to HfO₂, which should shift nothing, yet its vacuum step lies 0.26 ± 0.05 V from that of the stack with no layer, for an unknown cause. So the zero of these shifts is unsure by about that much, and those from the blank were mostly more negative than the measured ones. This layer's mean shift is negative from the blank and positive from the stack with no layer, so the calculation doesn't show which way it moves a threshold.", "threshold_shift_of_all_cells_V": {"mean": -0.236, "standard_error": 0.079, "cells": 126, "mean_from_the_stack_with_no_layer": 0.022}, "r2SCAN": {"vacuum_step_hafnia_less_silica_eV": 0.506, "slab_gap_eV": 2.043, "highest_filled_state_shares": {"Si": 0.0, "O": 0.95, "Hf": 0.03, "In": 0.01, "Mo": 0.01}, "lowest_empty_state_shares": {"Si": 0.02, "O": 0.39, "Hf": 0.0, "In": 0.01, "Mo": 0.58}, "threshold_shift_V": -0.902, "largest_force_left_eV_per_angstrom": 0.064, "dopants": {"In": {"effective_coordination_number": 4.66, "oxygen_bond_angstrom": 2.108, "share_of_its_oxygens_on_Si": 0.31, "share_of_its_oxygens_on_Hf": 0.5}, "Mo": {"effective_coordination_number": 4.33, "oxygen_bond_angstrom": 1.814, "share_of_its_oxygens_on_Si": 0.21, "share_of_its_oxygens_on_Hf": 0.63}}, "Si_O_Si_bridges": 42, "oxygens_on_one_Si": 12, "O_O_bonds": 0}, "structure_from_the_learned_potentials": {"cell_angstrom": [10.5, 10.5, 31.0], "elements": "Si O O Si Si Si Si O O Si Si O Si O O O O O O Si O O Si O O O O Si O Si O Si O O O O O O Si O O O Si O Si O Si Si O Si O Si Si O O Si O O O O O O O Si O Si O O O O O O O O O O Hf O O O O O O Hf Hf O Hf Hf Hf Hf O Hf O O Hf Hf Hf O O O O O O Hf Hf O O O O O O O Hf O O Hf O O O O O Hf O Hf O O O O O O O Hf O Hf O Hf Hf O O O Hf O Hf Hf O O O O In O In O In In O O O O O O O O O Mo Mo O Mo Mo O O", "tags": "11100111110010101000110110011010100010101011100001110010100110110111010111121121121111111211121121112122112111212211122121112212122112112111221111111111111111111111111111", "positions_angstrom": [[0.276, 10.065, 11.353], [2.077, 2.7, 12.894], [0.491, 8.436, 11.251], [3.596, 3.694, 6.752], [5.059, 10.08, 8.572], [6.645, 5.742, 13.57], [1.701, 6.365, 14.812], [10.1, 10.235, 12.866], [9.326, 2.796, 13.142], [1.674, 7.477, 11.82], [6.963, 6.134, 8.339], [6.933, 4.547, 8.63], [10.208, 10.064, 14.531], [4.485, 0.013, 5.362], [7.443, 7.028, 14.123], [4.47, 0.942, 7.876], [1.588, 0.553, 11.336], [0.477, 1.61, 8.019], [4.698, 9.013, 7.424], [1.615, 8.083, 7.211], [4.29, 3.269, 15.942], [10.206, 5.84, 9.463], [4.222, 6.594, 6.705], [10.393, 4.47, 11.625], [8.123, 3.524, 10.765], [10.227, 4.294, 7.361], [6.672, 10.283, 8.739], [4.29, 8.811, 11.139], [9.415, 8.75, 15.208], [5.058, 1.201, 6.359], [7.816, 4.818, 12.926], [3.952, 9.093, 5.96], [10.047, 10.466, 9.922], [4.401, 7.62, 5.424], [2.312, 8.982, 6.002], [0.42, 6.954, 7.139], [1.481, 7.503, 15.962], [8.428, 6.353, 7.637], [4.403, 3.413, 9.82], [5.656, 6.439, 7.447], [1.573, 7.062, 13.353], [4.059, 3.789, 8.3], [2.618, 1.712, 11.788], [3.273, 2.544, 10.56], [7.199, 3.231, 9.495], [4.502, 2.638, 5.908], [7.608, 0.792, 7.84], [0.862, 3.185, 7.836], [8.03, 2.126, 8.711], [5.503, 6.231, 10.77], [2.885, 8.551, 11.828], [0.776, 4.977, 10.307], [9.959, 5.845, 7.878], [2.048, 3.235, 6.736], [5.748, 6.274, 12.352], [10.395, 0.1, 8.273], [6.83, 6.637, 9.885], [1.39, 3.783, 9.263], [3.802, 5.15, 6.104], [4.305, 9.929, 9.975], [3.95, 0.935, 12.405], [8.996, 0.065, 7.411], [0.481, 5.314, 14.851], [4.399, 4.9, 15.743], [0.916, 9.347, 8.012], [8.884, 3.95, 12.08], [5.788, 2.571, 9.925], [4.544, 7.438, 10.357], [6.688, 1.162, 6.524], [1.814, 6.086, 10.921], [2.917, 7.122, 7.62], [4.743, 4.837, 10.516], [1.47, 8.072, 18.393], [1.507, 3.371, 20.87], [6.794, 2.072, 20.974], [6.751, 0.305, 25.638], [5.425, 8.634, 18.132], [0.587, 2.146, 18.653], [8.681, 6.081, 23.998], [5.939, 4.834, 20.335], [3.411, 2.468, 18.55], [9.945, 4.041, 23.257], [6.458, 7.195, 19.232], [7.394, 3.549, 19.674], [10.255, 7.745, 17.084], [5.728, 5.09, 14.734], [2.616, 1.486, 20.222], [5.171, 6.758, 20.883], [0.059, 2.412, 22.195], [5.278, 5.881, 24.508], [5.917, 2.738, 18.429], [5.558, 2.368, 22.669], [5.996, 10.118, 19.279], [3.591, 9.473, 24.466], [7.217, 0.088, 20.718], [10.381, 5.961, 22.678], [7.617, 7.659, 23.292], [0.559, 2.872, 15.97], [8.655, 0.657, 19.164], [8.391, 4.069, 15.494], [6.663, 4.883, 25.482], [5.705, 7.794, 16.046], [0.383, 7.582, 23.762], [5.511, 9.924, 24.448], [2.15, 7.371, 20.176], [6.828, 8.365, 21.43], [7.425, 2.748, 23.548], [6.084, 6.27, 22.693], [6.815, 1.509, 16.26], [3.458, 7.644, 22.01], [2.003, 2.544, 23.383], [9.178, 7.455, 21.912], [2.755, 0.616, 23.21], [6.076, 7.952, 24.618], [9.39, 8.276, 18.926], [0.036, 10.009, 19.555], [0.883, 0.834, 21.146], [6.396, 0.337, 22.831], [4.637, 4.168, 23.485], [10.492, 9.918, 17.417], [3.524, 6.613, 25.01], [2.911, 4.143, 22.292], [8.592, 5.326, 20.095], [2.103, 9.796, 16.956], [8.559, 9.339, 23.909], [9.903, 0.873, 23.353], [9.376, 3.058, 20.707], [8.915, 2.468, 25.587], [9.067, 9.919, 21.124], [1.851, 5.707, 22.976], [4.471, 1.359, 24.034], [8.25, 7.272, 20.111], [6.869, 9.706, 14.358], [8.193, 0.997, 24.469], [0.902, 8.698, 20.993], [10.226, 9.332, 22.695], [8.317, 4.124, 24.683], [6.961, 4.997, 17.751], [3.538, 0.281, 21.488], [2.029, 0.034, 18.933], [2.474, 7.74, 23.766], [1.469, 9.671, 23.514], [4.868, 1.674, 17.003], [10.498, 4.35, 19.499], [9.307, 0.807, 15.194], [6.538, 1.601, 13.108], [4.665, 0.508, 14.92], [7.394, 9.206, 17.099], [8.488, 0.517, 17.167], [3.441, 5.496, 20.56], [4.396, 4.338, 18.921], [8.432, 6.844, 16.492], [0.648, 3.51, 13.985], [7.888, 2.22, 14.611], [8.962, 3.56, 18.175], [4.048, 7.864, 19.444], [3.125, 5.55, 14.927], [5.36, 9.237, 12.3], [4.156, 9.937, 17.223], [4.08, 2.769, 21.292], [10.108, 5.754, 17.844], [1.223, 10.079, 15.076], [4.428, 5.526, 17.227], [8.486, 5.008, 16.989], [1.628, 2.706, 17.363], [0.62, 5.956, 20.609], [5.35, 0.319, 13.366], [7.253, 8.344, 15.418], [1.777, 4.367, 18.04], [2.6, 1.306, 16.592]]}, "structure_after_r2SCAN": {"cell_angstrom": [10.5, 10.5, 31.0], "elements": "Si O O Si Si Si Si O O Si Si O Si O O O O O O Si O O Si O O O O Si O Si O Si O O O O O O Si O O O Si O Si O Si Si O Si O Si Si O O Si O O O O O O O Si O Si O O O O O O O O O O Hf O O O O O O Hf Hf O Hf Hf Hf Hf O Hf O O Hf Hf Hf O O O O O O Hf Hf O O O O O O O Hf O O Hf O O O O O Hf O Hf O O O O O O O Hf O Hf O Hf Hf O O O Hf O Hf Hf O O O O In O In O In In O O O O O O O O O Mo Mo O Mo Mo O O", "tags": "11100111110010101000110110011010100010101011100001110010100110110111010111121121121111111211121121112122112111212211122121112212122112112111221111111111111111111111111111", "positions_angstrom": [[0.448, 10.081, 11.282], [2.128, 2.634, 12.907], [0.688, 8.457, 11.166], [3.596, 3.694, 6.752], [5.059, 10.08, 8.572], [6.887, 5.806, 13.492], [2.03, 6.379, 14.75], [10.311, 10.266, 12.78], [9.517, 2.77, 12.976], [1.835, 7.474, 11.763], [6.963, 6.134, 8.339], [6.933, 4.547, 8.63], [10.539, 10.118, 14.421], [4.485, 0.013, 5.362], [7.745, 7.103, 13.902], [4.47, 0.942, 7.876], [1.771, 0.544, 11.22], [0.477, 1.61, 8.019], [4.698, 9.013, 7.424], [1.615, 8.083, 7.211], [4.61, 3.315, 15.867], [10.247, 5.863, 9.453], [4.222, 6.594, 6.705], [10.548, 4.572, 11.622], [8.31, 3.597, 10.651], [10.227, 4.294, 7.361], [6.672, 10.283, 8.739], [4.392, 8.847, 11.149], [9.747, 8.786, 15.049], [5.058, 1.201, 6.359], [7.988, 4.817, 12.838], [3.952, 9.093, 5.96], [10.11, 10.48, 9.917], [4.401, 7.62, 5.424], [2.312, 8.982, 6.002], [0.42, 6.954, 7.139], [1.871, 7.61, 15.808], [8.428, 6.353, 7.637], [4.454, 3.464, 9.823], [5.656, 6.439, 7.447], [1.721, 6.906, 13.241], [4.059, 3.789, 8.3], [2.735, 1.719, 11.779], [3.32, 2.629, 10.574], [7.254, 3.256, 9.505], [4.502, 2.638, 5.908], [7.608, 0.792, 7.84], [0.862, 3.185, 7.836], [8.03, 2.126, 8.711], [5.572, 6.266, 10.77], [3.043, 8.55, 11.928], [0.872, 5.035, 10.263], [9.959, 5.845, 7.878], [2.048, 3.235, 6.736], [5.87, 6.276, 12.337], [10.395, 0.1, 8.273], [6.89, 6.657, 9.871], [1.39, 3.783, 9.263], [3.802, 5.15, 6.104], [4.306, 9.946, 9.971], [4.12, 0.993, 12.349], [8.996, 0.065, 7.411], [0.814, 5.34, 14.972], [4.728, 4.946, 15.686], [0.916, 9.347, 8.012], [9.055, 3.971, 11.99], [5.845, 2.632, 9.989], [4.628, 7.482, 10.351], [6.688, 1.162, 6.524], [1.957, 6.138, 10.779], [2.917, 7.122, 7.62], [4.777, 4.906, 10.48], [1.854, 8.071, 18.241], [1.923, 3.365, 20.715], [7.216, 2.05, 20.809], [7.178, 0.296, 25.472], [5.837, 8.615, 17.972], [1.02, 2.109, 18.524], [9.108, 6.072, 23.832], [6.381, 4.834, 20.181], [3.807, 2.455, 18.413], [10.372, 4.032, 23.09], [6.889, 7.195, 19.058], [7.82, 3.53, 19.515], [10.608, 7.752, 16.944], [6.066, 5.149, 14.709], [3.015, 1.46, 20.062], [5.6, 6.759, 20.726], [0.483, 2.408, 22.042], [5.706, 5.872, 24.341], [6.307, 2.743, 18.287], [5.982, 2.365, 22.5], [6.441, 10.114, 19.085], [4.019, 9.463, 24.3], [7.628, 0.059, 20.571], [10.805, 5.953, 22.524], [8.045, 7.65, 23.125], [0.928, 2.813, 15.864], [9.073, 0.676, 19.031], [8.86, 3.998, 15.309], [7.091, 4.873, 25.315], [6.121, 7.823, 15.892], [0.811, 7.573, 23.595], [5.938, 9.914, 24.281], [2.567, 7.362, 20.011], [7.258, 8.353, 21.254], [7.852, 2.738, 23.382], [6.506, 6.272, 22.521], [7.142, 1.497, 16.141], [3.885, 7.637, 21.844], [2.43, 2.535, 23.216], [9.603, 7.442, 21.741], [3.183, 0.607, 23.044], [6.504, 7.942, 24.452], [9.78, 8.289, 18.77], [0.448, 10.003, 19.401], [1.299, 0.819, 20.991], [6.824, 0.328, 22.664], [5.064, 4.159, 23.318], [10.88, 9.922, 17.257], [3.952, 6.603, 24.843], [3.336, 4.131, 22.146], [9.01, 5.298, 19.938], [2.486, 9.764, 16.788], [8.987, 9.329, 23.743], [10.331, 0.864, 23.187], [9.798, 3.046, 20.548], [9.343, 2.459, 25.421], [9.486, 9.914, 20.972], [2.279, 5.698, 22.809], [4.899, 1.349, 23.868], [8.674, 7.238, 19.944], [7.165, 9.776, 14.186], [8.621, 0.988, 24.302], [1.324, 8.69, 20.825], [10.656, 9.323, 22.539], [8.745, 4.115, 24.516], [7.388, 4.98, 17.522], [3.958, 0.263, 21.318], [2.433, 0.008, 18.771], [2.902, 7.731, 23.599], [1.897, 9.662, 23.348], [5.213, 1.671, 16.889], [10.917, 4.336, 19.345], [9.647, 0.86, 15.08], [6.773, 1.644, 12.945], [4.981, 0.575, 14.822], [7.826, 9.227, 16.914], [8.874, 0.567, 17.048], [3.863, 5.493, 20.413], [4.799, 4.317, 18.82], [8.841, 6.82, 16.259], [0.741, 3.589, 13.962], [8.14, 2.187, 14.478], [9.386, 3.56, 18.008], [4.464, 7.871, 19.284], [3.475, 5.616, 14.84], [5.544, 9.276, 12.214], [4.541, 9.904, 17.073], [4.499, 2.766, 21.12], [10.474, 5.789, 17.726], [1.57, 10.121, 14.898], [4.785, 5.574, 17.162], [8.92, 5.005, 16.788], [2.039, 2.688, 17.22], [1.038, 5.952, 20.444], [5.58, 0.382, 13.24], [7.641, 8.418, 15.227], [2.167, 4.358, 17.896], [3.011, 1.291, 16.451]]}, "run_times": ["melt and quench of 2 cells with the learned potential PET-MAD, 64 runs (170 atoms): 1,964 to 9,350 s each on 4 vCPUs (AMD EPYC, Intel Xeon).", "r²SCAN relaxation, 128 runs (170 atoms): 116 to 1,309 s each on 16 vCPUs (AMD EPYC, Intel Xeon).", "HSE06 single point, 4 runs (170 atoms): 805 to 995 s each on 16 vCPUs (Intel Xeon)."]}